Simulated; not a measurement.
{"material": "KNbO₃/LaScO₃ on NdScO₃(001)", "family": "junctions of perovskite oxides", "design": {"substrate": "NdScO3", "face": "001", "first": "KNbO3", "second": "LaScO3"}, "junction": "KNbO₃/LaScO₃ on NdScO₃(001)", "structure": "perovskite", "substrate": "NdScO₃", "face": "(001)", "method": {"program": "dft", "version": "0.2.0 for most permittivities and relaxations of superlattices", "settings": "PAW at 520 eV. Each layer is relaxed in r²SCAN as a strained bulk crystal. Its band edges are those of a dielectric-dependent hybrid, which is PBE0 with its share of exact exchange set once to the inverse of the layer's electronic permittivity in r²SCAN. r²SCAN adds the shifts from a finer k-mesh and from spin–orbit coupling. The potentials at the atoms of an r²SCAN superlattice line up the two layers, whose middles are held while the interfaces relax, and the barriers are the mean of its two interfaces'."}, "check_against_measurements": {"summary": "The barrier for holes was compared with five measured junctions (Schafranek et al., 2011; Treske et al., 2015; Baniecki et al., 2017; Kim et al., 2019; Hoffmann et al., 2026), which are too few for a verdict. Two of the five are photoemission values that their authors think 0.3 and 0.4 eV too small, and two more junctions were left out since laboratories disagree. Its mean error was 0.58 eV in a value, more than the measured values' mean size of 0.34 eV, and 0.43 eV in a change between two junctions, which beats predicting no change (0.73 eV) only through one of the five. Two barriers calculated as 1.1 eV were measured as 0.16 and 0.30 eV, and one calculated as −0.54 eV as 0.15 eV. HSE06, which hadn't been chosen beforehand, did better on the same five, with 0.37 eV in a value and 0.16 eV in a change. The barrier for electrons did worse than predicting no change, with a mean error of 1.2 eV on six junctions, whose values were derived from valence offsets and gaps, or from tunnelling fits that their authors call underestimates (Kim et al., 2017 and 2019; Cho et al., 2021). Alloys and the gaps are unchecked.", "properties": {"barrier for holes": {"bar": "missed, with too few cases, an error in a change of 0.43 eV, against a bar of 0.35 and 0.73 for predicting no change, and an error in a value of 0.58 eV, against a bar of 0.17", "least_change_taken_as_resolved": "0.75 eV"}}, "failed": {"barrier for electrons": "an error in a change of 0.83 eV, against a bar of 0.13 and 0.27 for predicting no change"}}, "warnings": "An alloy is one small ordered cell, the interfaces are undoped, and the atoms don't vibrate. Whether a layer could be grown, or would relax its strain, separate or take another structure, is untested. Each bulk layer keeps a centre of inversion, so a ferroelectric is calculated unpolarised. The superlattice's free planes can polarise. In five junctions with a titanate, barring their moves in the plane changed the r²SCAN line-up by up to 0.05 eV. Relaxed in the DFT code's r²SCAN, eleven alloys' lattice constants lay from 0.1% below to 0.8% above the interpolated ones, so an alloy's strains can be out by that much. Two B cations in equal amounts are in rock-salt order, whose gap may be far from a random alloy's. The layers share an AO plane at one interface and a BO₂ plane at the other, and the barriers are the mean of the two. Those planes leave no charge even where the cations' valences differ, so any electron gas is left out.", "definitions": "The barrier for electrons is the second layer's conduction edge less the first's, and that for holes is the first's valence edge less the second's. Of the four methods, the last is the result, and the only one that the check against measurements speaks of. The substrate only sets the lattice in the plane. Strain is positive under tension, against a lattice that in an alloy is interpolated linearly between calculated ones.", "barriers_from_the_first_layer_into_the_second_eV": {"r²SCAN": {"electrons": 2.613, "holes": -0.064}, "HSE06": {"electrons": 3.069, "holes": -0.06}, "dielectric-dependent hybrid": {"electrons": 3.112, "holes": 0.176}, "that hybrid with spin–orbit coupling": {"electrons": 3.156, "holes": 0.172}}, "calculated_alignment": "straddling (type I)", "layers": [{"material": "KNbO₃", "is_an_ordered_model_of_an_alloy": false, "strains_along_the_cell_vectors_in_the_plane_percent": [0.55, 0.55], "principal_strains_in_the_plane_percent": [0.55, 0.55], "strain_along_the_growth_percent": -0.2, "mean_bonds_A": {"Nb–O": 2.004}, "mean_B_O_B_angles_degrees": {"in the plane": 180.0, "across the plane": 180.0}, "electronic_permittivity_r2scan": 5.76, "share_of_exact_exchange": 0.174, "orbitals_of_the_edges_r2scan": {"valence": {"O 2p": 1.0}, "conduction": {"Nb 4d": 1.0}}, "gap_eV": {"r²SCAN": 1.913, "HSE06": 2.79, "dielectric-dependent hybrid": 2.897, "that hybrid with spin–orbit coupling": 2.856}, "structure_before_relaxing_A": {"symbols": ["O", "O", "O", "O", "O", "O", "O", "O", "O", "O", "O", "O", "Nb", "Nb", "Nb", "Nb", "K", "K", "K", "K"], "cell": [[5.683, 0.0, 0.0], [0.0, 5.683, 0.0], [0.0, 0.0, 7.965814]], "positions": [[1.278675, 1.562825, -0.199174], [4.120175, 1.278675, 0.199174], [1.562825, 4.404325, -0.199174], [4.404325, 4.120175, 0.199174], [0.28411, 0.0, 1.991454], [2.55739, 2.8415, 1.991454], [1.278675, 1.562825, 4.182081], [4.120175, 1.278675, 3.783733], [1.562825, 4.404325, 4.182081], [4.404325, 4.120175, 3.783733], [-0.28411, 0.0, 5.974361], [3.12561, 2.8415, 5.974361], [0.0, 0.0, 0.0], [2.8415, 2.8415, 0.0], [0.0, 0.0, 3.982907], [2.8415, 2.8415, 3.982907], [2.8415, 0.0, 1.991454], [0.0, 2.8415, 1.991454], [2.8415, 0.0, 5.974361], [0.0, 2.8415, 5.974361]]}, "structure_after_relaxing_A": {"symbols": ["O", "O", "O", "O", "O", "O", "O", "O", "O", "O", "O", "O", "Nb", "Nb", "Nb", "Nb", "K", "K", "K", "K"], "cell": [[5.683, 0.0, 0.0], [0.0, 5.683, 0.0], [0.0, 0.0, 7.975807]], "positions": [[1.420755, 1.420757, 7.975786], [4.262255, 1.420743, 2.1e-05], [1.420745, 4.262257, 7.975786], [4.262245, 4.262243, 2.1e-05], [2.2e-05, 1.5e-05, 1.993952], [2.841478, 2.841515, 1.993952], [1.420755, 1.420757, 3.987924], [4.262255, 1.420743, 3.987883], [1.420745, 4.262257, 3.987924], [4.262245, 4.262243, 3.987883], [5.682978, -1.5e-05, 5.981855], [2.841522, 2.841485, 5.981855], [-0.0, -0.0, 0.0], [2.8415, 2.8415, 0.0], [-0.0, -0.0, 3.987904], [2.8415, 2.8415, 3.987904], [2.841485, -1e-06, 1.993952], [1.5e-05, 2.841499, 1.993952], [2.841515, 1e-06, 5.981855], [-1.5e-05, 2.841501, 5.981855]]}}, {"material": "LaScO₃", "is_an_ordered_model_of_an_alloy": false, "strains_along_the_cell_vectors_in_the_plane_percent": [-0.87, -0.87], "principal_strains_in_the_plane_percent": [-0.87, -0.87], "strain_along_the_growth_percent": 0.62, "mean_bonds_A": {"Sc–O": 2.096}, "mean_B_O_B_angles_degrees": {"in the plane": 149.0, "across the plane": 148.7}, "electronic_permittivity_r2scan": 4.64, "share_of_exact_exchange": 0.215, "orbitals_of_the_edges_r2scan": {"valence": {"O 2p": 0.96, "La 5p": 0.011, "La 5d": 0.019, "La 4f": 0.006}, "conduction": {"O 2p": 0.024, "Sc 3d": 0.631, "La 5d": 0.103, "La 4f": 0.242}}, "gap_eV": {"r²SCAN": 4.462, "HSE06": 5.799, "dielectric-dependent hybrid": 6.185, "that hybrid with spin–orbit coupling": 6.184}, "structure_before_relaxing_A": {"symbols": ["O", "O", "O", "O", "O", "O", "O", "O", "O", "O", "O", "O", "Sc", "Sc", "Sc", "Sc", "La", "La", "La", "La"], "cell": [[5.683, 0.0, 0.0], [0.0, 5.683, 0.0], [0.0, 0.0, 8.149721]], "positions": [[1.278675, 1.562825, -0.20376], [4.120175, 1.278675, 0.20376], [1.562825, 4.404325, -0.20376], [4.404325, 4.120175, 0.20376], [0.284126, 0.0, 2.03743], [2.557374, 2.8415, 2.03743], [1.278675, 1.562825, 4.278621], [4.120175, 1.278675, 3.8711], [1.562825, 4.404325, 4.278621], [4.404325, 4.120175, 3.8711], [-0.284126, 0.0, 6.112291], [3.125626, 2.8415, 6.112291], [0.0, 0.0, 0.0], [2.8415, 2.8415, 0.0], [0.0, 0.0, 4.074861], [2.8415, 2.8415, 4.074861], [2.8415, 0.0, 2.03743], [0.0, 2.8415, 2.03743], [2.8415, 0.0, 6.112291], [0.0, 2.8415, 6.112291]]}, "structure_after_relaxing_A": {"symbols": ["O", "O", "O", "O", "O", "O", "O", "O", "O", "O", "O", "O", "Sc", "Sc", "Sc", "Sc", "La", "La", "La", "La"], "cell": [[5.683, 0.0, 0.0], [0.0, 5.683, 0.0], [0.0, 0.0, 8.156985]], "positions": [[1.167808, 1.678705, 7.732001], [4.009308, 1.162795, 0.424984], [1.673692, 4.520205, 7.732001], [4.515192, 4.004295, 0.424984], [0.547895, 0.162276, 2.039246], [2.293605, 3.003776, 2.039246], [1.167808, 1.678705, 4.503476], [4.009308, 1.162795, 3.653509], [1.673692, 4.520205, 4.503476], [4.515192, 4.004295, 3.653509], [5.135105, -0.162276, 6.117739], [3.389395, 2.679224, 6.117739], [0.0, 0.0, -0.0], [2.8415, 2.8415, -0.0], [0.0, -0.0, 4.078493], [2.8415, 2.8415, 4.078493], [2.89912, -0.222141, 2.039246], [-0.05762, 2.619359, 2.039246], [2.78388, 0.222141, 6.117739], [0.05762, 3.063641, 6.117739]]}}], "superlattice": {"thicknesses_A": {"KNbO₃": 21.9, "LaScO₃": 26.5}, "atoms_held": [1, 3, 6, 8, 11, 14, 17, 20, 23, 26, 29, 31, 34, 36, 39, 42, 45, 48, 51, 53, 56, 59, 63, 66, 70, 73, 76, 79, 82, 85, 89, 92, 95, 98, 102, 105, 108, 111, 115, 118], "structure_before_relaxing_A": {"symbols": ["O", "O", "O", "O", "O", "O", "O", "O", "O", "O", "O", "O", "O", "O", "O", "O", "O", "O", "O", "O", "O", "O", "O", "O", "O", "O", "O", "O", "O", "O", "O", "O", "O", "Nb", "Nb", "Nb", "Nb", "Nb", "Nb", "Nb", "Nb", "Nb", "Nb", "Nb", "K", "K", "K", "K", "K", "K", "K", "K", "K", "K", "K", "O", "O", "O", "O", "O", "O", "O", "O", "O", "O", "O", "O", "O", "O", "O", "O", "O", "O", "O", "O", "O", "O", "O", "O", "O", "O", "O", "O", "O", "O", "O", "O", "O", "O", "O", "O", "O", "O", "O", "Sc", "Sc", "Sc", "Sc", "Sc", "Sc", "Sc", "Sc", "Sc", "Sc", "Sc", "Sc", "Sc", "La", "La", "La", "La", "La", "La", "La", "La", "La", "La", "La", "La", "La"], "cell": [[5.683, 0.0, 0.0], [0.0, 5.683, 0.0], [0.0, 0.0, 48.44367]], "positions": [[1.420755, 1.420757, 48.443649], [1.420755, 1.420757, 7.975786], [1.420755, 1.420757, 15.951593], [4.262255, 1.420743, 7.975828], [4.262255, 1.420743, 15.951635], [1.420745, 4.262257, 48.443649], [1.420745, 4.262257, 7.975786], [1.420745, 4.262257, 15.951593], [4.262245, 4.262243, 7.975828], [4.262245, 4.262243, 15.951635], [2.2e-05, 1.5e-05, 1.993952], [2.2e-05, 1.5e-05, 9.969759], [2.2e-05, 1.5e-05, 17.945566], [2.841478, 2.841515, 1.993952], [2.841478, 2.841515, 9.969759], [2.841478, 2.841515, 17.945566], [1.420755, 1.420757, 3.987924], [1.420755, 1.420757, 11.963731], [1.420755, 1.420757, 19.939538], [4.262255, 1.420743, 3.987883], [4.262255, 1.420743, 11.96369], [4.262255, 1.420743, 19.939497], [1.420745, 4.262257, 3.987924], [1.420745, 4.262257, 11.963731], [1.420745, 4.262257, 19.939538], [4.262245, 4.262243, 3.987883], [4.262245, 4.262243, 11.96369], [4.262245, 4.262243, 19.939497], [5.682978, 5.682985, 5.981855], [5.682978, 5.682985, 13.957662], [2.841522, 2.841485, 5.981855], [2.841522, 2.841485, 13.957662], [2.841522, 2.841485, 21.933469], [0.0, 0.0, -0.0], [0.0, 0.0, 7.975807], [0.0, 0.0, 15.951614], [2.8415, 2.8415, 7.975807], [2.8415, 2.8415, 15.951614], [0.0, 0.0, 3.987904], [0.0, 0.0, 11.963711], [0.0, 0.0, 19.939518], [2.8415, 2.8415, 3.987904], [2.8415, 2.8415, 11.963711], [2.8415, 2.8415, 19.939518], [2.841485, 5.682999, 1.993952], [2.841485, 5.682999, 9.969759], [2.841485, 5.682999, 17.945566], [1.5e-05, 2.841499, 1.993952], [1.5e-05, 2.841499, 9.969759], [1.5e-05, 2.841499, 17.945566], [2.841515, 1e-06, 5.981855], [2.841515, 1e-06, 13.957662], [5.682985, 2.841501, 5.981855], [5.682985, 2.841501, 13.957662], [5.682985, 2.841501, 21.933469], [1.167808, 1.678705, 23.547731], [1.167808, 1.678705, 31.704716], [1.167808, 1.678705, 39.861701], [4.009308, 1.162795, 24.397699], [4.009308, 1.162795, 32.554684], [4.009308, 1.162795, 40.711669], [4.009308, 1.162795, 0.424984], [1.673692, 4.520205, 23.547731], [1.673692, 4.520205, 31.704716], [1.673692, 4.520205, 39.861701], [4.515192, 4.004295, 24.397699], [4.515192, 4.004295, 32.554684], [4.515192, 4.004295, 40.711669], [4.515192, 4.004295, 0.424984], [0.547895, 0.162276, 26.011961], [0.547895, 0.162276, 34.168946], [0.547895, 0.162276, 42.325931], [2.293605, 3.003776, 26.011961], [2.293605, 3.003776, 34.168946], [2.293605, 3.003776, 42.325931], [1.167808, 1.678705, 28.476191], [1.167808, 1.678705, 36.633176], [1.167808, 1.678705, 44.790161], [4.009308, 1.162795, 27.626224], [4.009308, 1.162795, 35.783209], [4.009308, 1.162795, 43.940194], [1.673692, 4.520205, 28.476191], [1.673692, 4.520205, 36.633176], [1.673692, 4.520205, 44.790161], [4.515192, 4.004295, 27.626224], [4.515192, 4.004295, 35.783209], [4.515192, 4.004295, 43.940194], [5.135105, 5.520724, 21.933469], [5.135105, 5.520724, 30.090454], [5.135105, 5.520724, 38.247439], [5.135105, 5.520724, 46.404424], [3.389395, 2.679224, 30.090454], [3.389395, 2.679224, 38.247439], [3.389395, 2.679224, 46.404424], [0.0, 0.0, 23.972715], [0.0, 0.0, 32.1297], [0.0, 0.0, 40.286685], [2.8415, 2.8415, 23.972715], [2.8415, 2.8415, 32.1297], [2.8415, 2.8415, 40.286685], [2.8415, 2.8415, -0.0], [0.0, 0.0, 28.051208], [0.0, 0.0, 36.208193], [0.0, 0.0, 44.365178], [2.8415, 2.8415, 28.051208], [2.8415, 2.8415, 36.208193], [2.8415, 2.8415, 44.365178], [2.89912, 5.460859, 26.011961], [2.89912, 5.460859, 34.168946], [2.89912, 5.460859, 42.325931], [5.62538, 2.619359, 26.011961], [5.62538, 2.619359, 34.168946], [5.62538, 2.619359, 42.325931], [2.78388, 0.222141, 21.933469], [2.78388, 0.222141, 30.090454], [2.78388, 0.222141, 38.247439], [2.78388, 0.222141, 46.404424], [0.05762, 3.063641, 30.090454], [0.05762, 3.063641, 38.247439], [0.05762, 3.063641, 46.404424]]}, "structure_after_relaxing_A": {"symbols": ["O", "O", "O", "O", "O", "O", "O", "O", "O", "O", "O", "O", "O", "O", "O", "O", "O", "O", "O", "O", "O", "O", "O", "O", "O", "O", "O", "O", "O", "O", "O", "O", "O", "Nb", "Nb", "Nb", "Nb", "Nb", "Nb", "Nb", "Nb", "Nb", "Nb", "Nb", "K", "K", "K", "K", "K", "K", "K", "K", "K", "K", "K", "O", "O", "O", "O", "O", "O", "O", "O", "O", "O", "O", "O", "O", "O", "O", "O", "O", "O", "O", "O", "O", "O", "O", "O", "O", "O", "O", "O", "O", "O", "O", "O", "O", "O", "O", "O", "O", "O", "O", "Sc", "Sc", "Sc", "Sc", "Sc", "Sc", "Sc", "Sc", "Sc", "Sc", "Sc", "Sc", "Sc", "La", "La", "La", "La", "La", "La", "La", "La", "La", "La", "La", "La", "La"], "cell": [[5.683, 0.0, 0.0], [0.0, 5.683, 0.0], [0.0, 0.0, 48.44367]], "positions": [[1.288552, 1.467151, 47.998899], [1.420755, 1.420757, 7.975786], [1.377309, 1.418046, 15.933351], [4.262255, 1.420743, 7.975828], [4.223199, 1.432959, 15.972895], [1.460583, 4.404683, 47.987559], [1.420745, 4.262257, 7.975786], [1.379892, 4.269167, 15.932674], [4.262245, 4.262243, 7.975828], [4.216818, 4.259487, 15.975752], [0.145637, 0.00501, 1.943656], [2.2e-05, 1.5e-05, 9.969759], [0.042479, -0.010546, 17.948187], [2.768731, 2.849322, 2.053109], [2.841478, 2.841515, 9.969759], [2.742264, 2.827359, 17.942241], [1.448646, 1.415693, 4.028164], [1.420755, 1.420757, 11.963731], [1.429107, 1.375368, 20.100939], [4.31104, 1.403578, 3.950818], [4.262255, 1.420743, 11.96369], [4.229145, 1.380368, 19.835817], [1.446385, 4.266483, 4.030673], [1.420745, 4.262257, 11.963731], [1.481257, 4.314122, 20.097514], [4.311796, 4.280011, 3.951016], [4.262245, 4.262243, 11.96369], [4.266596, 4.244503, 19.838961], [5.677564, 5.683845, 5.976799], [5.682978, 5.682985, 13.957662], [2.878474, 2.842162, 6.007255], [2.841522, 2.841485, 13.957662], [3.062638, 2.736001, 21.837827], [-0.060913, 0.024365, 0.028729], [0.0, 0.0, 7.975807], [0.133796, 0.007638, 15.949635], [2.8415, 2.8415, 7.975807], [2.964871, 2.849628, 15.951707], [-0.115777, -0.00055, 4.026899], [0.0, 0.0, 11.963711], [-0.032559, 0.141542, 19.952489], [2.693107, 2.841316, 3.952211], [2.8415, 2.8415, 11.963711], [2.863992, 3.0019, 19.94376], [2.825767, 5.680705, 2.006991], [2.841485, 5.682999, 9.969759], [2.859927, 5.724819, 17.918497], [-0.059989, 2.836479, 2.0031], [1.5e-05, 2.841499, 9.969759], [0.031715, 2.87797, 17.929858], [2.815883, 7.7e-05, 6.001692], [2.841515, 1e-06, 13.957662], [5.649652, 2.841513, 5.998405], [5.682985, 2.841501, 13.957662], [5.706862, 2.944662, 22.004396], [1.337229, 1.544803, 23.705362], [1.167808, 1.678705, 31.704716], [1.16665, 1.677726, 39.860588], [4.071824, 1.161906, 24.253928], [4.009308, 1.162795, 32.554684], [4.007991, 1.164449, 40.711587], [4.214824, 1.298777, 0.008362], [1.808746, 4.579757, 23.656177], [1.673692, 4.520205, 31.704716], [1.671032, 4.520121, 39.85921], [4.515562, 4.034489, 24.442995], [4.515192, 4.004295, 32.554684], [4.511057, 4.006419, 40.714257], [4.407949, 4.20294, -0.005872], [0.538725, 0.131884, 26.032164], [0.547895, 0.162276, 34.168946], [0.536447, 0.160561, 42.31068], [2.320654, 3.004983, 26.025246], [2.293605, 3.003776, 34.168946], [2.29432, 3.004994, 42.30872], [1.185039, 1.67541, 28.47678], [1.167808, 1.678705, 36.633176], [1.11298, 1.717819, 44.730894], [4.028419, 1.170119, 27.605699], [4.009308, 1.162795, 35.783209], [3.971442, 1.125129, 43.968975], [1.685552, 4.517748, 28.486154], [1.673692, 4.520205, 36.633176], [1.713866, 4.563147, 44.731148], [4.538587, 3.993652, 27.637956], [4.515192, 4.004295, 35.783209], [4.544187, 3.965886, 43.986147], [5.350722, 5.647542, 21.857902], [5.13711, 5.523101, 30.093956], [5.135105, 5.520724, 38.247439], [5.236914, 5.591927, 46.371024], [3.398387, 2.675194, 30.09505], [3.389395, 2.679224, 38.247439], [3.281877, 2.711251, 46.358016], [0.076814, -0.041251, 24.006473], [0.0, 0.0, 32.1297], [-0.005115, -0.000278, 40.276084], [2.837809, 2.849688, 24.014807], [2.8415, 2.8415, 32.1297], [2.841433, 2.841144, 40.276702], [2.834541, 2.880999, -0.022276], [0.008785, -0.002985, 28.055465], [0.0, 0.0, 36.208193], [0.01486, -0.009362, 44.336086], [2.86117, 2.848346, 28.057517], [2.8415, 2.8415, 36.208193], [2.811783, 2.832124, 44.341765], [2.919679, 5.483024, 25.979945], [2.89912, 5.460859, 34.168946], [2.890025, 5.454637, 42.316794], [5.650968, 2.619262, 26.002688], [5.62538, 2.619359, 34.168946], [5.62392, 2.613091, 42.321545], [2.824848, 0.240745, 22.109731], [2.786207, 0.223386, 30.090749], [2.78388, 0.222141, 38.247439], [2.815825, 0.170956, 46.383402], [0.066031, 3.063898, 30.08259], [0.05762, 3.063641, 38.247439], [-0.023198, 2.99757, 46.389431]]}}, "run_times": ["r²SCAN relaxation of a strained layer in the DFT code, 4 runs (20 atoms): 21 to 44 s each on 16 vCPUs (AMD EPYC).", "r²SCAN bands and permittivity of a strained layer in the DFT code, 2 runs (20 atoms): 96 to 143 s each on 16 vCPUs (AMD EPYC, Intel Xeon).", "r²SCAN, HSE06, dielectric-dependent hybrid and spin–orbit levels of a strained layer in the DFT code, 2 runs (20 atoms): 98 to 179 s each on 16 vCPUs (AMD EPYC, Intel Xeon).", "r²SCAN relaxation of the superlattice (120 atoms): 438 s on 16 vCPUs (AMD EPYC)."]}